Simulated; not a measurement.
{"formula": "Ca8AuBi5", "space_group": "I-4", "property": "Mössbauer parameters", "of": {"nucleus": "197Au"}, "method": {"name": "r²SCAN+rVV10", "program": "dft", "known_error": "Those of linear gold(I) were 11 to 38% too small, and those of square-planar gold(III) up to 1.9 mm/s off, most of all where the measured one is near zero."}, "notes": ["Spin–orbit coupling is left out, which can move the gradients at and beside Au and Bi. In our tests it moved some heavy elements' by next to nothing, and Bi's in Bi₂Se₃ by over half.", "The line was fitted to shifts from −1.47 to +2.45 mm/s, so one outside that range may be further off.", "The remaining notes are on the crystal's structure and ground state.", "The ground state's two gaps alone don't show whether spin–orbit coupling has inverted the bands.", "Without spin–orbit coupling, the gap in r²SCAN+rVV10 of a compound of Pb, Bi or Po can be far wider than the real one, as it is in PbTe and Bi₂Te₃.", "With spin–orbit coupling a gap in r²SCAN+rVV10 is usually too narrow, unless the bands are inverted, so it needn't be nearer the real one than the gap without."], "structure": {"cell": {"a": 9.529, "c": 9.548}, "sites": [["Ca", "8g", 0.0712, 0.3265, 0.9535], ["Ca", "8g", 0.0772, 0.1805, 0.3128], ["Au", "2a", 0, 0, 0], ["Bi", "2c", 0, 0.5, 0.25], ["Bi", "8g", 0.1309, 0.2507, 0.633]], "relaxed_in": "r²SCAN+rVV10", "starting_structure": "a calculated one from the Alexandria database"}, "values": {"sites": {"Au": {"isomer_shift_mm_per_s": null, "quadrupole_splitting_mm_per_s": -0.49, "Vzz_1e21_V_per_m2": -4.63, "asymmetry": 0, "Vzz_axis": "along c"}}}, "ground_state": {"method": "r²SCAN+rVV10", "program": "dft", "energy_above_hull_meV_per_atom": 32, "magnetic_order": "none"}, "notes_on_the_results": {"notes": ["The parameters are for atoms at rest. Velocities are for the γ ray of 77.3 keV. The splitting has the sign of eQVzz, for the ground level's tabulated quadrupole moment Q of +547 mb (Stone, IAEA, INDC(NDS)-0833, 2021).", "At Au the isomer shift comes out as +7.42 mm/s.", "By Löwdin's projections in the DFT code, Au's d orbitals hold 9.81 electrons, and dxy + dx²−y² − (dxz + dyz)/2 − dz² is −0.01, with z along the axis of Vzz. These counts move charge from anions to cations, so they compare only between sites with like neighbours, and to about 0.03 electron. A positive imbalance makes Vzz more positive, but uneven p orbitals, which aren't counted, often outweigh it.", "The isomer shift is against a source in Pt, from the density at the nucleus by a straight line that is fitted to the measured shifts of 12 sites. It misses those by nearly a fifth of their range, so the shift isn't given as a value."]}, "run_times": {"this_property": ["r²SCAN+rVV10 single point with electric field gradients (14 atoms, 96 k-points): 52 s on 4 vCPUs (Intel Xeon).", "r²SCAN+rVV10 single point (14 atoms, 96 k-points): 50 s on 4 vCPUs (AMD EPYC).", "Together these used 6.8 vCPU-minutes."]}}